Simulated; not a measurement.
{"formula": "Tl3PmAc2Se6", "space_group": "C2/m", "property": "refractive index and optical absorption", "method": {"name": "r²SCAN+rVV10 by independent particles, moved to HSE06's gap, without excitons, local fields, phonons or spin–orbit coupling", "program": "our DFT code", "known_error": "We have no test with 4f electrons held in the core, and in our tests on 54 other crystals with direct gaps over 1.2 eV, it missed the refractive index measured below the gap by 3% on average."}, "notes": ["If p, d or f levels of Tl form a band edge, spin–orbit coupling mixes them, which can shrink the spread between polarisations. The 4f electrons of Pm are held in the core, so every transition from or to them is missing, and the real crystal can absorb light below these onsets.", "The onsets share the error of HSE06's gap. In our tests on six semiconductors with 4f electrons in the core, HSE06's gap was narrower than the measured one, mostly an edge of absorption, by 0.35 eV on average and by up to 0.6.", "Coordinates of k are in the reciprocal axes of the conventional cell.", "The remaining notes are on the crystal's structure and ground state.", "Pm is calculated as trivalent, with its 4f electrons held in the core, so their moment and levels are left out. Its PAW file is pslibrary's, regenerated with an added f projector that was set by agreement with VASP.", "The gap in r²SCAN+rVV10 is typically 20 to 30% too narrow, by our tests.", "The ground state's values with spin–orbit coupling are our DFT code's without it, plus the changes that VASP finds in r²SCAN, since our DFT code can't add it with our PAW files that hold 4f electrons in the core."], "caution": "Some of these results are doubtful; see the notes after them.", "structure": {"cell": {"a": 7.701, "b": 13.323, "c": 8.025, "beta": 108.61}, "sites": [["Tl", "2a", 0, 0, 0], ["Tl", "4g", 0, 0.3324, 0], ["Pm", "2d", 0, 0.5, 0.5], ["Ac", "4h", 0, 0.1665, 0.5], ["Se", "4i", 0.2539, 0, 0.7206], ["Se", "8j", 0.2321, 0.3403, 0.717]], "relaxed_in": "r²SCAN+rVV10", "starting_structure": "a calculated one from the Alexandria database"}, "values": {"refractive_index_at_long_wavelengths": 2.65, "electronic_permittivity": 7.01, "refractive_index_at_589_nm": 2.9, "refractive_index_at_589_nm_by_polarisation": {"along a": 2.89, "along b": 2.89, "perpendicular to the ab plane": 2.91}, "birefringence_at_long_wavelengths": 0.012, "birefringence_at_589_nm": 0.022, "abbe_number": null, "onset_of_direct_absorption_at_1_per_μm_eV": 2.82, "onset_above_band_gap_eV": 0.67, "onset_of_direct_absorption_at_10_per_μm_eV": 3.5, "direct_absorption_at_589_nm_per_μm": 0, "efficiency_of_an_ideal_solar_cell_0.5_μm_thick_by_direct_absorption_percent": 7.2}, "ground_state": {"method": "r²SCAN+rVV10", "program": "our DFT code", "energy_above_hull_meV_per_atom": 25, "magnetic_order_without_4f_moments": "none"}, "notes_on_the_results": {"notes": ["Every transition is moved up by 0.22 eV, which makes the least direct gap 2.36 eV, as in HSE06. The band gap in HSE06 is 2.15 eV, and without phonons nothing is absorbed between the two.", "The transition across r²SCAN+rVV10's least direct gap, at the zone-boundary point k = (0, 0, 0.5), is allowed: its Kane energy 2|p|²/m is 1.37 eV, as a mean over polarisations.", "Direct absorption that is under 1 per μm, but can still matter in a thick piece, begins at the least direct gap of 2.36 eV.", "Some polarisation reaches 1 per μm at 2.54 eV, and at 2.94 eV all of them do, a spread of 0.40 eV. The first polarisation lies nearly perpendicular to the ab plane and the last at 4° from a, 89° apart.", "Up to 9 eV, the mean ε₂, smoothed by 0.1 eV, has a peak of 15 at 4.9 eV.", "The mean index rises by 0.2347 from 656 to 486 nm, for an Abbe number of 8.1, which doesn't count, since the crystal absorbs at or near those wavelengths.", "Sunlight (AM1.5G) offers 11.5 mA/cm² above the band gap of 2.15 eV, of which a film 500 nm thick on a mirror, with no reflection at its front, absorbs 4.3 by direct transitions. With only the radiative loss of a perfect absorber with that gap, a film's efficiency would be 7.2%.", "Spin–orbit coupling, which is left out, narrows the least direct gap by an estimated 0.14 eV, and may move the onsets by as much."]}, "run_times": {"this_property": ["Our DFT code, HSE06 single point with band energies (12 atoms, 3×3×3 k-mesh, bands at 8 k-points): 5.6 min on 32 vCPUs (Intel Xeon).", "Our DFT code, r²SCAN+rVV10 single point with independent-particle optics, 2 runs (12 atoms, 45 k-points): 85 s (1 k-point for the optics, 53 empty bands) and 25 min (97 empty bands, k·p interpolation between the k-points) on 4 vCPUs (Intel Xeon).", "Together these used 4.8 vCPU-hours."]}}